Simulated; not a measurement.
{"formula": "Ti3Sn5S12", "space_group": "Pm", "property": "electric field gradients and quadrupole couplings", "method": {"name": "r²SCAN+rVV10", "program": "dft", "known_error": "In our tests on 74 crystals, 83 quadrupole couplings of various elements lay typically 10% from the measured ones, and within 25% four times in five, though small ones can be far off."}, "notes": ["The gradients are for atoms at rest. Vzz is the tensor's principal value of largest size. A coupling is the size of eQVzz/h, for the isotope's tabulated quadrupole moment Q (Stone, IAEA, INDC(NDS)-0833, 2021). A site's number counts its element's sites in the structure's order.", "Spin–orbit coupling is left out, which can move the gradients at and beside Sn. In our tests it moved some heavy elements' by next to nothing, and Bi's in Bi₂Se₃ by over half."], "caution": "The crystal's structure or ground state is in some doubt; see the notes after the results.", "values": {"sites": {"Ti1": {"Vzz_1e21_V_per_m2": -1.36, "asymmetry": 0.23, "Vzz_axis": "towards a neighbouring S", "isotope": "49Ti", "quadrupole_coupling_size_MHz": 8.1, "highest_NQR_line_MHz": 1.73}, "Ti2": {"Vzz_1e21_V_per_m2": -1.64, "asymmetry": 0.19, "Vzz_axis": "towards a neighbouring S", "isotope": "49Ti", "quadrupole_coupling_size_MHz": 9.78, "highest_NQR_line_MHz": 2.09}, "Ti3": {"Vzz_1e21_V_per_m2": -2.33, "asymmetry": 0.13, "Vzz_axis": "towards a neighbouring S", "isotope": "49Ti", "quadrupole_coupling_size_MHz": 13.9, "highest_NQR_line_MHz": 2.98}, "Sn1": {"Vzz_1e21_V_per_m2": -15.9, "asymmetry": 0.59}, "Sn2": {"Vzz_1e21_V_per_m2": -10.8, "asymmetry": 0.56}, "Sn3": {"Vzz_1e21_V_per_m2": -9.18, "asymmetry": 0.38}, "Sn4": {"Vzz_1e21_V_per_m2": 2.04, "asymmetry": 0.38}, "Sn5": {"Vzz_1e21_V_per_m2": -11.8, "asymmetry": 0.58}, "S1": {"Vzz_1e21_V_per_m2": 3.84, "asymmetry": 0.33, "isotope": "33S", "quadrupole_coupling_size_MHz": 6.44, "highest_NQR_line_MHz": 3.28}, "S2": {"Vzz_1e21_V_per_m2": -6.85, "asymmetry": 0.37, "isotope": "33S", "quadrupole_coupling_size_MHz": 11.5, "highest_NQR_line_MHz": 5.88}, "S3": {"Vzz_1e21_V_per_m2": -1.86, "asymmetry": 0.09, "isotope": "33S", "quadrupole_coupling_size_MHz": 3.13, "highest_NQR_line_MHz": 1.57}, "S4": {"Vzz_1e21_V_per_m2": -5.39, "asymmetry": 0.54, "isotope": "33S", "quadrupole_coupling_size_MHz": 9.04, "highest_NQR_line_MHz": 4.74}, "S5": {"Vzz_1e21_V_per_m2": -6.08, "asymmetry": 0.37, "isotope": "33S", "quadrupole_coupling_size_MHz": 10.2, "highest_NQR_line_MHz": 5.22}, "S6": {"Vzz_1e21_V_per_m2": -4.82, "asymmetry": 0.55, "isotope": "33S", "quadrupole_coupling_size_MHz": 8.08, "highest_NQR_line_MHz": 4.24}, "S7": {"Vzz_1e21_V_per_m2": -6.42, "asymmetry": 0.37, "isotope": "33S", "quadrupole_coupling_size_MHz": 10.8, "highest_NQR_line_MHz": 5.5}, "S8": {"Vzz_1e21_V_per_m2": 4.63, "asymmetry": 0.15, "isotope": "33S", "quadrupole_coupling_size_MHz": 7.77, "highest_NQR_line_MHz": 3.9}, "S9": {"Vzz_1e21_V_per_m2": -1.57, "asymmetry": 0.23, "isotope": "33S", "quadrupole_coupling_size_MHz": 2.64, "highest_NQR_line_MHz": 1.33}, "S10": {"Vzz_1e21_V_per_m2": 4.06, "asymmetry": 0.04, "isotope": "33S", "quadrupole_coupling_size_MHz": 6.82, "highest_NQR_line_MHz": 3.41}, "S11": {"Vzz_1e21_V_per_m2": 3.59, "asymmetry": 0.3, "isotope": "33S", "quadrupole_coupling_size_MHz": 6.02, "highest_NQR_line_MHz": 3.06}, "S12": {"Vzz_1e21_V_per_m2": 4.23, "asymmetry": 0.27, "isotope": "33S", "quadrupole_coupling_size_MHz": 7.1, "highest_NQR_line_MHz": 3.59}}}, "structure": {"cell": {"a": 9.017, "b": 3.608, "c": 13.567, "beta": 90.47}, "sites": [["Ti", "1a", 0, 0, 0], ["Ti", "1a", 0.4836, 0, 0.6046], ["Ti", "1b", 0.1678, 0.5, 0.5123], ["Sn", "1a", 0.3626, 0, 0.2363], ["Sn", "1a", 0.8692, 0, 0.395], ["Sn", "1b", 0.2933, 0.5, 0.8833], ["Sn", "1b", 0.6754, 0.5, 0.1097], ["Sn", "1b", 0.7803, 0.5, 0.732], ["S", "1a", 0.0085, 0, 0.5702], ["S", "1a", 0.096, 0, 0.8392], ["S", "1a", 0.3367, 0, 0.4549], ["S", "1a", 0.4968, 0, 0.0524], ["S", "1a", 0.5858, 0, 0.7711], ["S", "1a", 0.8602, 0, 0.1613], ["S", "1b", 0.0624, 0.5, 0.3498], ["S", "1b", 0.1551, 0.5, 0.0605], ["S", "1b", 0.3165, 0.5, 0.6627], ["S", "1b", 0.5595, 0.5, 0.2803], ["S", "1b", 0.6454, 0.5, 0.551], ["S", "1b", 0.8229, 0.5, 0.948]], "relaxed_in": "r²SCAN+rVV10", "starting_structure": "a calculated one from the Materials Project"}, "ground_state": {"method": "r²SCAN+rVV10", "program": "dft", "energy_above_hull_meV_per_atom": 7, "magnetic_order": "none"}, "notes_on_the_results": {"notes": ["The remaining notes are on the crystal's structure and ground state.", "In r²SCAN+rVV10, a gap as narrow as this crystal's is often half the real one, or less."]}, "run_times": {"this_property": ["r²SCAN+rVV10 single point with electric field gradients (20 atoms, 84 k-points): 28 s on 16 vCPUs (AMD EPYC)."]}}